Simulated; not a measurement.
{"material": "amorphous Zr₀.₆Al₀.₄O₁.₁N₀.₄₇ on GaN", "family": "amorphous insulators on GaN and silicon carbide", "design": {"channel": "GaN", "host": "Zr", "guest": "Al", "share": 0.4, "nitrogen": 0.3}, "what": "band alignment of amorphous Zr₀.₆Al₀.₄O₁.₁N₀.₄₇ on GaN(0001)", "method": "The line-up is the mean of 10 stacks in r²SCAN, and the insulator's edges are the median of 6 vibrating cells in dielectric-dependent PBE0. All were quenched with the learned potential PET-MAD. The channel's edges are HSE06's, with spin–orbit coupling. The code is our DFT code, but for the channel's lattice and spin–orbit shift and the permittivity, which are VASP's. The interfaces are abrupt, with no interlayer. A stack has a gap if r²SCAN gives it over 0.3 eV at its one k-point. The others are averaged in, and the barriers are unsound if they are the majority. The optical permittivity is from r²SCAN in VASP.", "check_against_measurements": {"summary": "Barriers for holes were compared with 18 photoemission values from three groups, mostly of simple oxides on GaN. A change of insulator within one group's values was 0.63 eV off, against 1.03 eV for predicting no change, but among the metal oxides alone it was hardly better than predicting no change. Barriers for electrons failed the same check (1.6 eV off, no better than no change), and oxynitrides, the interface's own dipole and the other properties are unchecked.", "properties": {"barrier for holes": {"bar": "missed, with an error in a change of 0.63 eV, where 0.5 was allowed and predicting no change gives 1.03", "least_change_taken_as_resolved": "0.65 eV"}}, "failed": {"barrier for electrons": "an error in a change of 1.63 eV, against a bar of 0.50 and 1.60 for predicting no change"}}, "known_limit": "Against 12 measured cases on GaN and SiC, ten of this method's conduction edges were within about 0.8 eV, as often high as low. MgO's was about 3 eV too low, and that of an oxide of Al and Ti 1.5 eV too high. So a change in the barrier for electrons between insulators was no better than predicting none.", "caveats": ["By our own rule, a cell is partly crystallised if its cations' strongest Bragg peak is over half a perfect crystal's. Glassy ones have 0.15 to 0.4 of it, and some lie between.", "The hybrid's gaps of these glasses can miss those of real films by about 2 eV either way. Silica's is 9.9 eV against a measured 8.9 (Afanas'ev and Stesmans, 2000), and MgO's barriers on GaN are 2.3 eV for holes and 0.1 for electrons, against a measured 1.2 and 2.8 (Supardan and colleagues, 2019)."], "against_photoemission": "This very pair wasn't compared. In the check's ZrO₂ on GaN, the insulator's conduction edge over the channel's valence edge is 0.32 eV below one group's measured value, and the barrier for holes is 0.75 eV above one group's measured value. Nitrogen moves the valence edge, and this design may miss by another amount.", "percent_of_stacks_with_a_gap": 100.0, "channel_gap_ev": 3.154, "values": {"electron_barrier_ev": 0.789, "hole_barrier_ev": 0.128, "insulator_gap_ev": 4.071, "density_g_cm3": 4.588, "optical_permittivity": 4.735}, "standard_errors_of_sampling": {"electron_barrier_ev": 0.139, "hole_barrier_ev": 0.11, "insulator_gap_ev": 0.107, "density_g_cm3": 0.045, "optical_permittivity": 0.067}, "partly_crystallised_but_counted_with_the_rest": {"stacks": "0 of 10", "cells_of_the_glass": "0 of 6"}, "definitions": "The barrier for holes is the channel's valence edge less the insulator's, and that for electrons is the insulator's conduction edge less the channel's. By our own rule, the glass's valence edge passes over one filled level for every 20 anions, which in oxides usually puts it 0.2 to 0.7 eV under the highest, and with nitrogen can put it further. Its conduction edge passes over up to as many empty levels that are spread over fewer than ten atoms.", "run_times": ["r²SCAN and HSE06 on the channel's crystal in our DFT code (4 atoms): 11 s on 16 vCPUs (Intel Xeon).", "melt, quench and vibrations of the glass with PET-MAD, 6 runs (110 atoms): 2,442 to 2,514 s each on 4 vCPUs (AMD EPYC).", "r²SCAN relaxation of the glass in our DFT code, 6 runs (110 atoms): 165 to 437 s each on 16 vCPUs (AMD EPYC).", "levels of the glass in our DFT code, once with HSE06 and twice with dielectric-dependent PBE0, 6 runs (110 atoms): 210 to 384 s each on 16 vCPUs (AMD EPYC, Intel Xeon).", "melt and quench of the insulator on the channel with PET-MAD, 10 runs (291 atoms): 692 to 2,044 s each on 16 vCPUs (AMD EPYC, Intel Xeon).", "r²SCAN relaxation of the stack in our DFT code, 10 runs (381 atoms): 351 to 694 s each on 16 vCPUs (AMD EPYC, Intel Xeon)."]}